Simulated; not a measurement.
{"formula": "Tl3PuS3", "space_group": "P2_1/m", "property": "relaxed structure and formation energy", "method": {"name": "r²SCAN+rVV10", "program": "dft", "known_error": "On compounds of Pa to Cm in our tests, with or without rVV10, it missed over 50 measured formation enthalpies by 0.07 to 0.08 eV per atom and 147 volumes by 2.2% on average."}, "notes": ["A learned potential took the relaxation's first steps, and DFT finished it. No distortion of lower symmetry was looked for, except any that an order of spins or orbitals brings, so the crystal may be unstable against one.", "The values with spin–orbit coupling rest on a further run, with no atom moved and the spins started along c. All the others leave it out. With Pa to Cm we haven't tested the coupling's effect on the formation energy against measurement, and it can differ much between functionals and between programs.", "The hull is built from a list of measured and predicted phases of these elements, in the same method. Most of those were relaxed by a learned potential and then loosely by DFT, which in a few left the potential's cell as it was.", "In our tests the cohesive energies of Th to Cm missed by up to 1 eV per atom.", "Without spin–orbit coupling, which lowers free atoms of Tl, Pb, Bi and Po, the cohesive energy is too high.", "The density takes Pu's mass number as 244.", "A label such as Tl1 counts that element's sites, in the structure's order.", "Our list of phases has no other structure of this formula, so none was compared.", "A partly filled 5f shell has several states in r²SCAN, and a calculation can end in one that is up to 0.1 eV per atom above the lowest, with another gap and another ranking of the magnetic orders.", "The moments on plutonium are the spins alone, without the orbital moment, which opposes the spin and is usually as large or larger. The real moments on plutonium, and their order, may be quite different, or they may vanish. With five 5f electrons plutonium's real moment is about 1 μB at most, and with six it is zero, so a larger spin here doesn't mean a larger real moment.", "Plutonium has no stable isotope, so this crystal is radioactive.", "Its two gaps alone don't show whether spin–orbit coupling has inverted the bands.", "With spin–orbit coupling a gap in r²SCAN+rVV10 is usually too narrow, unless the bands are inverted, so it needn't be nearer the real one than the gap without.", "r²SCAN+rVV10 can choose the wrong magnetic order, or give one to a crystal that really has none."], "caution": "Some of these results are doubtful; see the notes after them.", "values": {"formation_energy_eV_per_atom": -1.05, "energy_above_hull_meV_per_atom": 0, "cohesive_energy_eV_per_atom": 3.91, "band_gap_eV": 0.28, "gap_is_direct": false, "least_direct_gap_eV": 0.55, "density_g_per_cm3": 7.73, "volume_Å3_per_atom": 29.25, "magnetic_order": "ferromagnetic", "kind_of_order_is_decided_in_this_method": false, "net_moment_μB_per_formula_unit": 5.0, "formation_energy_with_spin_orbit_eV_per_atom": -0.986, "band_gap_with_spin_orbit_eV": 0.08, "dimensions_of_bonding": 3, "is_polar": false, "nearest_neighbours_Å": {"Pu–S": 2.76, "Tl–S": 2.92}, "neighbours": {"Tl1": "5 S (1 at 2.94, 2 at 3.16 and 2 at 3.20 Å)", "Tl2": "3 S (2 at 2.92 and 1 at 2.95 Å) and 4 Tl (2 at 3.78 and 2 at 3.82 Å)", "Tl3": "4 S (2 at 2.92, 1 at 3.08 and 1 at 3.27 Å) and 2 Tl at 3.78 Å [TlS₄, all to one side, with angles of 82, 90 and 157°]", "Pu": "6 S at 2.76 to 2.80 Å [PuS₆ octahedron, angles 84 to 96°]", "S1": "2 Pu at 2.78 Å and 4 Tl (1 at 2.94, 1 at 2.95 and 2 at 3.20 Å)", "S2": "3 Pu (1 at 2.79 and 2 at 2.80 Å) and 3 Tl (1 at 3.08 and 2 at 3.16 Å)", "S3": "1 Pu at 2.76 Å and 5 Tl (4 at 2.92 and 1 at 3.27 Å)"}, "lowest_mixture_of_other_formulas": [{"formula": "TlPuS2", "space_group": "R-3m", "share_of_atoms": 0.571, "formation_energy_eV_per_atom": -1.515, "structure_is_from": "Alexandria"}, {"formula": "Tl2S", "space_group": "P3", "share_of_atoms": 0.429, "formation_energy_eV_per_atom": -0.418, "structure_is_from": "the Materials Project"}], "energy_above_that_mixture_meV_per_atom": -4}, "structure": {"cell": {"a": 8.497, "b": 4.136, "c": 11.75, "beta": 97.42}, "sites": [["Tl", "2e", 0.105, 0.25, 0.3521], ["Tl", "2e", 0.1811, 0.25, 0.8555], ["Tl", "2e", 0.6683, 0.25, 0.884], ["Pu", "2e", 0.6117, 0.25, 0.3825], ["S", "2e", 0.1676, 0.25, 0.6037], ["S", "2e", 0.6117, 0.25, 0.6198], ["S", "2e", 0.577, 0.25, 0.1459]], "relaxed_in": "r²SCAN+rVV10", "before_relaxation": {"source": "a calculated one from the Alexandria database", "space_group": "P2_1/m", "cell": {"a": 8.728, "b": 4.106, "c": 11.928, "beta": 91.66}, "sites": [["Tl", "2e", 0.123, 0.25, 0.3659], ["Tl", "2e", 0.1579, 0.25, 0.8608], ["Tl", "2e", 0.6383, 0.25, 0.8712], ["Pu", "2e", 0.6197, 0.25, 0.3818], ["S", "2e", 0.1666, 0.25, 0.6134], ["S", "2e", 0.5914, 0.25, 0.6105], ["S", "2e", 0.602, 0.25, 0.1496]]}}, "notes_on_the_results": {"notes": ["Through its 5 S, Tl1 shares edges with 4 Tl and 4 Pu, and corners with 5 Tl (Tl–S–Tl 77 to 172°) and 4 Pu. Through its 3 S, Tl2 shares edges with 1 Tl and 2 Pu, and corners with 9 Tl (Tl–S–Tl 75 to 173°). Through its 4 S, Tl3 shares edges with 3 Tl and 2 Pu, and corners with 8 Tl (Tl–S–Tl 75 to 173°) and 2 Pu. Through its 6 S, Pu shares edges with 8 Tl and 4 Pu, and corners with 6 Tl.", "The formation energy is relative to hcp Tl, distorted δ-Pu (not its usual form, antiferromagnetic in r²SCAN+rVV10, unlike the real metal) and orthorhombic S₈.", "The magnetic order is undecided, since the lowest states are too close to rank with confidence.", "The gap depends on the order: in r²SCAN+rVV10 and on the same k-points, another state, with opposed spins and no net moment, has a gap that is 0.23 eV wider.", "The band gap runs from the top of the valence bands at the zone-boundary point k = (0.5, 0, 0) in the majority spin to the bottom of the conduction bands at a point near k = (0, 0.46, 0) in the other. The least direct gap within one spin lies at Γ. r²SCAN puts the filled 5f levels of plutonium too high and the empty ones too low, so the real gap may be much wider than r²SCAN's. Here k is in the reciprocal axes of the conventional cell."]}, "run_times": {"relaxation_and_ground_state": ["The learned potential PET-OMat, first guess at the structure, which DFT may not use (14 atoms): 9 s on 4 vCPUs (AMD EPYC).", "r²SCAN+rVV10 single point (14 atoms, 24 k-points, spin-polarised): 3.7 min on 4 vCPUs (Intel Xeon).", "r²SCAN+rVV10 single point, 19 runs (spin-polarised): from 33 s (28 atoms, 24 k-points, light settings) to 3.3 min (14 atoms, 120 k-points, light settings) on 16 vCPUs, summing to 33 min.", "r²SCAN+rVV10 relaxation, 8 runs (spin-polarised): from 81 s (14 atoms, 100 k-points, 2 steps) to 18 min (28 atoms, 24 k-points, 16 steps) on 16 vCPUs, summing to 58 min.", "r²SCAN+rVV10 single point with band energies, 4 runs (14 atoms, spin-polarised): from 1.8 min (120 k-points, bands at 125 k-points) to 3.0 min (120 k-points, bands at 35 k-points) on 16 vCPUs, summing to 9.1 min.", "r²SCAN+rVV10+SOC single point with band energies, 2 runs (14 atoms, 30 k-points): 6.0 min (bands at 16 k-points) and 18 min (with a search for the band edges over many further k-points) on 16 vCPUs (Intel Xeon).", "Together these used 33 vCPU-hours."]}}